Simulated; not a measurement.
{"material": "R-3m Y₂C(0001) on Pm-3m HoTl(111)", "family": "joints between two conductors", "design": {"substrate": "HoTl", "film": "Y2C", "fit": 1}, "method": "One abrupt interface between two stoichiometric slabs in vacuum, at 0 K, with the film strained to the substrate. Indices are on the axes of each space group's standard setting. Each crystal was relaxed beforehand in r²SCAN+rVV10 in VASP. The learned potential PET-MAD ranked its faces and endings, and with D3 chose the arrangement, and but for magnetic metals and some other magnets set the film's thinning and inner displacements and each slab's far face, which DFT holds as they are. r²SCAN+rVV10 in our DFT code (PAW, 480 eV, dipole correction) relaxed up to 6 Å on each side of the interface, and the same atoms of each slab alone, for up to three pairs of endings. The values are those of the pair with the highest work of separation less the cost of its two cuts, which is the potential's less what the bare slabs gain in DFT.", "check_against_measurements": {"summary": "The works were compared with published values for 30 pairs. The 6 pairs of solid elements, whose values rest on estimated surface energies, were 0.27 J/m² off (root mean square), but the 24 of a metal on a carbide, nitride or boride, mostly measured as liquid drops and then raised by 28% (the median by which the solid metals' calculated surface energies exceed their liquids' measured surface tensions), were 1.3 J/m² too high on average, and their differences hardly beat predicting none (1.15 against 1.26 J/m²). The work functions of 41 faces, nearly all of elements, were 0.31 eV off, and 0.11 eV too low on average. Works between other compounds, and the distance, are unchecked. About a fifth of the library was added after this comparison: most of its magnets, ordered alloys and semimetals, every crystal of over 24 atoms, and those with Pr, Nd or a noble gas.", "properties": {"work of separation": {"bar": "missed, with an error in a change of 1.18 J/m², against a bar of 0.45 and 1.44 for predicting no change", "least_change_taken_as_resolved": "1.45 J/m²"}, "contact potential": {"bar": "missed, with an error in a change of 0.41 eV, against a bar of 0.30 and 0.82 for predicting no change", "least_change_taken_as_resolved": "0.45 eV"}}}, "known_limit": "Where our DFT code holds a lanthanide's 4f shell in the core, it uses pslibrary's PAW files with an added f projector. That projector was set by agreement with VASP, so a repeat in VASP isn't wholly independent.", "warnings": ["The 4f electrons of Ho are held in the core, as for a trivalent atom, by pslibrary's PAW files with an added f projector that was set by agreement with VASP.", "Nothing tests how far the two crystals would react in time, or whether this interface could be grown. Other faces, endings or oxygen contents can give very different values."], "substrate": {"formula": "HoTl", "space_group": "Pm-3m", "lattice_lengths_A": [3.731, 3.731, 3.731], "face": "(111)", "cells_in_the_ending": 1, "outer_planes_before_relaxing": "Tl, Ho at 1.1 Å, Tl at 2.2 Å", "on_the_relaxed_bare_face": "each element's outermost atom lies at a depth of 0.0 Å for Tl and 1.1 Å for Ho", "bare_work_function_eV": 4.19}, "film": {"formula": "Y2C", "space_group": "R-3m", "lattice_lengths_A": [3.61, 3.61, 18.305], "face": "(0001)", "cells_in_the_ending": 1, "outer_planes_before_relaxing": "Y, C at 1.3 Å, Y at 2.7 Å", "on_the_relaxed_bare_face": "each element's outermost atom lies at a depth of 0.0 Å for Y and 1.3 Å for C", "note": "The lattice lengths are the unstrained crystal's, and the bare levels the strained film's.", "bare_work_function_eV": 4.12}, "fit": "9 cells of Y₂C(0001) on 4 of HoTl(111), with [2-1-10] along [10-1], in 96.4 Å² and 102 atoms; the film is strained by −2.6% and −2.6% in the plane and +1.5% along its normal", "values": {"work_of_separation_J_per_m2": 1.99, "shortest_distance_across_A": 3.0, "contact_potential_eV": -0.08}, "standard_errors": {}, "definitions": {"work_of_separation_J_per_m2": "The energy to part the interface into two relaxed slabs, with the film still strained.", "shortest_distance_across_A": "The shortest distance between an atom of the substrate and one of the film.", "contact_potential_eV": "The film's work function less the substrate's, on the bare faces that join."}, "search": ["the learned potential PET-MAD, with D3's dispersion, relaxed 32 placings of 2 pairs of endings, and has a work of separation of 1.92 J/m² for this one", "HoTl ends, before relaxing and in one cell of its face, in Tl, Ho at 1.1 Å, Tl at 2.2 Å", "Y₂C ends, before relaxing and in one cell of its face, in Y, C at 1.3 Å, Y at 2.7 Å", "the potential has no spin, and was given Y in place of Ho"], "other_endings": ["in the same DFT with HoTl ending in Ho, Tl at 1.1 Å, Ho at 2.2 Å, which ranks 0.40 J/m² behind: contact potential +1.14 eV and work of separation 1.60 J/m², with a bare work function of 2.97 eV for HoTl and Y–Tl nearest across (its joined cell's furthest atom, of Tl, moved 0.86 Å)"], "bonding": "shortest distance across 3.00 Å (Y–Tl, the film's atom first); contacts within 1.17 times their covalent radii and 0.7 Å of both atoms' shortest: Y–Tl 12.4 per nm² at 3.00–3.56 Å, Y–Ho 3.1 per nm² at 3.72–3.75 Å", "structure": {"cell_A": [[10.553, 0.0, 0.0], [-5.276, 9.139, 0.0], [0.0, 0.0, 38.4]], "symbols": "Ho Tl Ho Tl Ho Tl Ho Tl Ho Tl Ho Tl Ho Tl Ho Tl Ho Tl Ho Tl Ho Tl Ho Tl Ho Tl Ho Tl Ho Tl Ho Tl Ho Tl Ho Tl Ho Tl Ho Tl Ho Tl Ho Tl Ho Tl Ho Tl Y C Y Y C Y Y C Y Y C Y Y C Y Y C Y Y C Y Y C Y Y C Y Y C Y Y C Y Y C Y Y C Y Y C Y Y C Y Y C Y Y C Y Y C Y", "substrate_atoms": 48, "positions_from_the_learned_potential_A": [[-2.64, 4.57, 7.58], [0.0, 3.05, 8.09], [2.64, 1.52, 9.47], [-2.64, 4.57, 10.68], [-0.0, 3.04, 11.68], [2.64, 1.52, 12.83], [-2.64, 4.57, 13.91], [-0.0, 3.06, 14.98], [2.63, 1.55, 16.06], [7.89, 4.56, 17.43], [0.09, 2.95, 18.26], [2.61, 1.51, 19.31], [0.0, 0.0, 7.58], [-2.64, 7.62, 8.09], [0.0, 6.09, 9.47], [0.0, 0.0, 10.68], [-2.64, 7.61, 11.68], [-0.0, 6.09, 12.83], [5.28, 9.14, 13.91], [-2.64, 7.61, 14.98], [-0.04, 6.04, 16.11], [5.2, 9.08, 17.24], [-2.64, 7.75, 18.26], [-0.39, 5.86, 19.29], [2.64, 4.57, 7.58], [5.28, 3.05, 8.09], [7.91, 1.52, 9.47], [2.64, 4.57, 10.68], [5.28, 3.04, 11.68], [7.91, 1.52, 12.83], [2.64, 4.57, 13.91], [5.27, 3.05, 14.98], [7.91, 1.58, 16.08], [2.63, 4.69, 17.38], [5.16, 2.94, 18.29], [7.9, 1.87, 19.3], [5.28, 0.0, 7.58], [2.64, 7.62, 8.09], [5.28, 6.09, 9.47], [5.28, 0.0, 10.68], [2.64, 7.61, 11.68], [5.28, 6.09, 12.83], [0.0, 9.14, 13.91], [2.63, 7.61, 15.1], [5.3, 6.04, 16.1], [0.06, 9.08, 17.24], [2.62, 7.71, 18.55], [5.59, 5.89, 19.29], [0.71, 6.51, 30.82], [0.71, 4.48, 29.48], [-1.05, 5.5, 28.09], [0.79, 4.48, 24.59], [-0.98, 5.53, 23.27], [0.82, 6.57, 21.96], [7.75, 0.42, 30.82], [2.47, 7.52, 29.48], [0.71, 8.54, 28.09], [2.55, 7.56, 24.68], [0.77, 8.6, 23.3], [7.82, 0.44, 21.96], [-1.05, 3.46, 30.82], [9.5, 1.43, 29.48], [7.75, 2.45, 28.09], [9.61, 1.49, 24.59], [7.82, 2.51, 23.28], [-0.99, 3.52, 21.85], [4.23, 6.51, 30.82], [4.22, 4.48, 29.48], [2.47, 5.5, 28.09], [4.31, 4.49, 24.59], [2.55, 5.52, 23.29], [4.28, 6.56, 21.95], [0.71, 0.42, 30.82], [5.98, 7.52, 29.48], [4.23, 8.54, 28.09], [6.1, 7.58, 24.59], [4.32, 8.59, 23.29], [0.75, 0.43, 21.75], [2.47, 3.46, 30.82], [2.47, 1.43, 29.48], [0.71, 2.45, 28.09], [2.55, 1.47, 24.48], [0.79, 2.48, 23.13], [2.55, 3.54, 21.78], [-2.81, 6.51, 30.82], [7.74, 4.48, 29.48], [5.99, 5.5, 28.09], [7.83, 4.52, 24.62], [6.08, 5.53, 23.27], [-2.73, 6.52, 21.85], [4.23, 0.42, 30.82], [-1.05, 7.52, 29.48], [-2.81, 8.54, 28.09], [-1.0, 7.58, 24.59], [-2.73, 8.58, 23.12], [4.35, 0.44, 21.78], [5.99, 3.46, 30.82], [5.98, 1.43, 29.48], [4.23, 2.45, 28.09], [6.04, 1.5, 24.6], [4.31, 2.49, 23.14], [6.09, 3.52, 21.86]], "relaxed_positions_A": [[-2.64, 4.57, 7.58], [0.0, 3.05, 8.09], [2.64, 1.52, 9.47], [-2.64, 4.57, 10.68], [-0.0, 3.04, 11.68], [2.64, 1.52, 12.83], [-2.64, 4.57, 13.91], [-0.01, 3.05, 14.95], [2.63, 1.52, 16.05], [7.9, 4.56, 17.29], [0.08, 2.98, 18.22], [2.61, 1.52, 19.21], [0.0, 0.0, 7.58], [-2.64, 7.62, 8.09], [0.0, 6.09, 9.47], [0.0, 0.0, 10.68], [-2.64, 7.61, 11.68], [0.0, 6.09, 12.83], [5.28, 9.14, 13.91], [-2.64, 7.6, 14.96], [-0.03, 6.07, 16.05], [5.22, 9.11, 17.16], [-2.65, 7.71, 18.21], [-0.32, 5.9, 19.21], [2.64, 4.57, 7.58], [5.28, 3.05, 8.09], [7.91, 1.52, 9.47], [2.64, 4.57, 10.68], [5.28, 3.04, 11.68], [7.91, 1.52, 12.83], [2.64, 4.57, 13.91], [5.28, 3.05, 14.96], [7.91, 1.55, 16.04], [2.63, 4.62, 17.18], [5.17, 2.98, 18.22], [7.9, 1.84, 19.21], [5.28, 0.0, 7.58], [2.64, 7.62, 8.09], [5.28, 6.09, 9.47], [5.28, 0.0, 10.68], [2.64, 7.61, 11.68], [5.28, 6.09, 12.83], [0.0, 9.14, 13.91], [2.64, 7.61, 15.02], [5.3, 6.07, 16.04], [0.03, 9.11, 17.15], [2.63, 7.62, 18.41], [5.57, 5.91, 19.21], [0.95, 6.48, 30.64], [0.95, 4.45, 29.3], [-0.8, 5.47, 27.91], [0.82, 4.5, 24.5], [-0.95, 5.54, 23.17], [0.85, 6.58, 21.89], [7.99, 0.39, 30.64], [2.71, 7.5, 29.3], [0.96, 8.51, 27.91], [2.58, 7.58, 24.59], [0.8, 8.6, 23.17], [7.85, 0.43, 21.88], [-0.8, 3.44, 30.64], [9.75, 1.4, 29.3], [7.99, 2.42, 27.91], [9.64, 1.5, 24.5], [7.85, 2.51, 23.17], [-0.95, 3.52, 21.78], [4.47, 6.48, 30.64], [4.47, 4.45, 29.3], [2.71, 5.47, 27.91], [4.34, 4.5, 24.5], [2.58, 5.53, 23.17], [4.3, 6.58, 21.88], [0.95, 0.39, 30.64], [6.23, 7.5, 29.3], [4.47, 8.51, 27.91], [6.12, 7.59, 24.49], [4.34, 8.6, 23.17], [0.8, 0.46, 21.67], [2.71, 3.44, 30.64], [2.71, 1.4, 29.3], [0.96, 2.42, 27.91], [2.58, 1.48, 24.4], [0.81, 2.5, 23.05], [2.58, 3.54, 21.69], [-2.56, 6.48, 30.64], [7.99, 4.45, 29.3], [6.23, 5.47, 27.91], [7.85, 4.53, 24.52], [6.1, 5.54, 23.17], [-2.7, 6.55, 21.78], [4.47, 0.39, 30.64], [-0.81, 7.5, 29.3], [-2.56, 8.51, 27.91], [-0.97, 7.59, 24.5], [-2.71, 8.59, 23.05], [4.36, 0.45, 21.68], [6.23, 3.44, 30.64], [6.23, 1.4, 29.3], [4.47, 2.42, 27.91], [6.07, 1.5, 24.5], [4.33, 2.5, 23.06], [6.1, 3.52, 21.79]], "largest_force_eV_per_A": 0.021}, "run_times": ["structure search with the learned potential PET-MAD and D3 (102 atoms): 105 s on 16 vCPUs (AMD EPYC).", "r²SCAN+rVV10 relaxation of a slab in our DFT code, 4 runs (48 to 102 atoms): 41 to 424 s each on 16 vCPUs (Intel Xeon).", "r²SCAN+rVV10 single point of a slab in our DFT code, 4 runs (48 to 102 atoms): 72 to 587 s each on 16 vCPUs (AMD EPYC, Intel Xeon).", "r²SCAN+rVV10 relaxation of a slab in our DFT code (54 atoms): 228 s on 16 vCPUs (Intel Xeon).", "r²SCAN+rVV10 single point of a slab in our DFT code (54 atoms): 175 s on 16 vCPUs (Intel Xeon)."]}